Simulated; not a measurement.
{"formula": "LiSr2NH2", "space_group": "Pnma", "property": "surface energy and band edges", "of": {"face": "(1 0 0)", "termination": "H (out of LiSrNH), with Sr (out of SrH) at 0.18 Å, H (out of SrH) at 1.75 Å, LiSrN (out of LiSrNH) at 1.90 Å and LiSrNH at 3.65 Å beneath it as cut"}, "method": {"name": "r²SCAN on a slab", "program": "dft"}, "notes": ["The cut isn't flat, but goes round some atoms.", "The cut breaks 21.6 Sr–H (2.70 to 2.73 Å) bonds per nm², for the two new faces together.", "The slab is bare and stoichiometric. A learned potential (PET-OMat) chose its cut and starting positions, from which r²SCAN relaxed it, with its middle held.", "The remaining notes are on the crystal's structure and ground state.", "The gap in r²SCAN is typically 20 to 30% too narrow, by our tests."], "caution": "Some of these results are doubtful; see the notes after them.", "values": {"surface_energy_J_per_m2": null, "ionisation_energy_eV": null, "electron_affinity_eV": null}, "structure": {"cell": {"a": 7.23, "b": 3.797, "c": 14.646}, "sites": [["Li", "4c", 0.1199, 0.25, 0.2264], ["Sr", "4c", 0.1181, 0.25, 0.916], ["Sr", "4c", 0.1403, 0.25, 0.6043], ["N", "4c", 0.1278, 0.25, 0.0951], ["H", "4c", 0.1149, 0.25, 0.4308], ["H", "4c", 0.3575, 0.25, 0.7722]], "relaxed_in": "r²SCAN", "starting_structure": "a calculated one from the Materials Project", "slab": {"atoms": 48, "thickness_A": 14.5, "surface_cell": {"a": 3.8, "b": 14.65, "gamma": 90.0}}}, "ground_state": {"method": "r²SCAN", "program": "dft", "energy_above_hull_meV_per_atom": 46, "magnetic_order": "none"}, "notes_on_the_results": {"notes": ["More than 3.5 Å below the face, neighbouring atoms move 0.5 Å against each other as the slab relaxes, so it may no longer be a piece of this crystal. So its figures are unreliable, and none is given as a value."], "on_the_method": {"known_error": "None applies, since it gives no value."}}, "run_times": {"this_property": ["The learned potential PET-OMat, first guess at the structure, which DFT may not use (24 atoms): 11 s on 4 vCPUs (AMD EPYC).", "The learned potential PET-OMat, screening and relaxations of candidate slabs, 3 runs (at most 128 atoms): from 56 s (1 face) to 6.4 min (15 faces) on 16 vCPUs (Intel Xeon), summing to 9.0 min.", "r²SCAN relaxation in a fixed cell, 5 runs (cell with vacuum): from 18 s (48 atoms, 10 k-points, 6 steps) to 51 s (72 atoms, 5 k-points, 7 steps) on 16 vCPUs, summing to 2.7 min.", "r²SCAN single point, 6 runs: from 11 s (24 atoms, 36 k-points) to 19 s (24 atoms, 18 k-points, cell with vacuum) on 4 vCPUs (AMD EPYC), summing to 87 s.", "r²SCAN single point, 4 runs (cell with vacuum): from 23 s (48 atoms, 12 k-points) to 47 s (72 atoms, 12 k-points) on 16 vCPUs (Intel Xeon), summing to 2.5 min.", "r²SCAN single point with band energies, 2 runs (cell with vacuum): 67 s (48 atoms, 18 k-points, bands at 26 k-points) and 88 s (72 atoms, 12 k-points, bands at 21 k-points) on 16 vCPUs (Intel Xeon).", "r²SCAN single point with band energies, 2 runs (24 atoms, 24 k-points, bands at 1 k-point): 11 s each on 4 vCPUs (AMD EPYC).", "HSE06 single point with band energies (24 atoms, 24 k-points, bands at 3 k-points): 15 s on 16 vCPUs (AMD EPYC).", "HSE06 single point, 2 runs (cell with vacuum): 31 s (24 atoms, 8 k-points) and 81 s (48 atoms, 4 k-points) on 16 vCPUs.", "Together these used 5.2 vCPU-hours.", "These runs were for 3 cuts of its faces together."]}}